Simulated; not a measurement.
{"formula": "Na4CePu3S8", "space_group": "R-3m", "property": "magnetic ground state among collinear orders", "method": {"name": "r²SCAN", "program": "dft", "known_error": "On compounds of Ce, Yb and the actinides in our tests, it told rightly whether a magnet has a net moment or is an antiferromagnet in 29 of 41, and gave moments to 30 of 43 that have no magnetic order."}, "notes": ["The moments are spins alone, and a site's is that within a sphere whose radius is about 0.4 of its atom's shortest bond.", "A label such as S1 counts that element's sites, in the structure's order.", "r²SCAN leaves the 4f electron of trivalent Ce at the Fermi level, which can make an insulator a metal. A partly filled 4f shell has several states in r²SCAN, and a calculation can end in one that is up to 0.1 eV per atom above the lowest.", "A partly filled 5f shell has several states in r²SCAN, and a calculation can end in one that is up to 0.1 eV per atom above the lowest, with another gap and another ranking of the magnetic orders.", "The moments on plutonium are the spins alone, without the orbital moment, which opposes the spin and is usually as large or larger. The real moments on plutonium, and their order, may be quite different, or they may vanish. With five 5f electrons plutonium's real moment is about 1 μB at most, and with six it is zero, so a larger spin here doesn't mean a larger real moment.", "r²SCAN puts the filled 5f levels of plutonium too high and the empty ones too low, so the real gap may be much wider than r²SCAN's.", "The moment on Ce is the spin alone, without the orbital moment, which opposes the spin and is usually larger."], "caution": "Some of these results are doubtful; see the notes after them.", "structure": {"cell": {"a": 8.219, "c": 19.771}, "sites": [["Na", "3a", 0, 0, 0], ["Na", "9e", 0.5, 0, 0], ["Ce", "3b", 0, 0, 0.5], ["Pu", "9d", 0.5, 0, 0.5], ["S", "6c", 0, 0, 0.2429], ["S", "18h", 0.1652, 0.8348, 0.089]], "relaxed_in": "r²SCAN", "starting_structure": "a calculated one from the Alexandria database"}, "values": {"magnetic_order": "ferromagnetic", "kind_of_order_is_decided_in_this_method": false, "net_moment_μB_per_formula_unit": 16.0, "magnetisation_T": 0.48, "site_moments_μB": {"Ce": 0.99, "Pu": 4.75, "S1": -0.07, "S2": -0.05}, "list_of_orders": [{"order": "parallel spins", "energy_meV_per_magnetic_atom": 0}, {"order": "spins opposed in none of the Pu–Pu pairs at 4.11 Å, all at 7.00 Å and none at 7.12 Å", "energy_meV_per_magnetic_atom": 0.2}, {"order": "spins opposed in 1/3 of the Pu–Pu pairs at 4.11 Å, 2/3 at 7.00 Å and 2/3 at 7.12 Å", "energy_meV_per_magnetic_atom": 9.7}, {"order": "spins opposed in 2/3 of the Pu–Pu pairs at 4.11 Å, 2/3 at 7.00 Å and 2/3 at 7.12 Å", "energy_meV_per_magnetic_atom": 14.0}]}, "ground_state": {"method": "r²SCAN", "program": "dft", "energy_above_hull_meV_per_atom": 0}, "notes_on_the_results": {"notes": ["By their coarse meshes of k-points, the list's energies can be several meV off.", "The magnetic order is undecided, since the lowest states are too close to rank with confidence. One of them has opposed spins and no net moment, and the values are for another.", "This is the lowest state found from eight collinear starts. The list's distances and energies, per Ce or Pu atom, are from rougher runs with fewer k-points, on the structure relaxed from parallel spins. With the full k-points, and relaxed only where that promised a gain, the best other state lies 0.2 meV per Ce or Pu atom higher. The list leaves out further states, from +15.5 up.", "Its bands and formation energy have no values with spin–orbit coupling, since the further runs for that didn't find the crystal's gap again, even without the coupling.", "The sizes of their spin moments in μB with the coupling, and in brackets without it, are: Ce 0.92 (1.01), Pu 4.58 (4.75), net 15.53 (16.00) per formula unit."]}}